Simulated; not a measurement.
{"formula": "Mg14ZnIn", "space_group": "P4/mmm", "property": "phonon-limited electrical resistivity", "method": {"name": "Harmonic phonons and their coupling to the electrons by linear response in r²SCAN, without spin–orbit coupling, and then the Boltzmann equation, whose result our own script scales to the converged plasma energy", "program": "dft", "known_error": "In our tests it gave 0.35 to 1.6 times the measured resistivities of 37 compounds, and typically 0.85 times."}, "notes": ["The mesh of phonons stands for a supercell 13 Å wide. The electrons' smearing of 0.4 eV, with which the phonons were calculated, can hide a weak charge-density wave. For the sums over the Fermi surface, the phonons and their coupling were interpolated onto a much denser mesh.", "The resistivity that is given without an axis is the inverse of the conductivity's mean over directions, the mean free path is a mean too, and the plasma energy a root mean square.", "In our tests on 20 superconductors, λ in r²SCAN was typically 1.5 times the value inferred from experiment."], "caution": "Some of these results are doubtful; see the notes after them.", "structure": {"cell": {"a": 6.293, "c": 8.851}, "sites": [["Mg", "1a", 0, 0, 0], ["Mg", "1c", 0.5, 0.5, 0], ["Mg", "2e", 0, 0.5, 0.5], ["Mg", "2f", 0, 0.5, 0], ["Mg", "8r", 0.246, 0.246, 0.2584], ["Zn", "1b", 0, 0, 0.5], ["In", "1d", 0.5, 0.5, 0.5]], "relaxed_in": "r²SCAN", "starting_structure": "a calculated one from the Alexandria database"}, "values": {"resistivity_300K_microohm_cm": 6.4, "resistivity_by_axis_300K_microohm_cm": {"a": 6.3, "c": 6.4}, "resistivity_rise_300K_percent_per_K": 0.36, "resistivity_77K_microohm_cm": 1.0, "resistivity_of_8nm_wire_along_best_of_three_axes_300K_microohm_cm": 19, "current_weighted_mean_free_path_300K_nm": 17, "drude_lifetime_300K_fs": 15, "electronic_thermal_conductivity_by_wiedemann_franz_300K_W_per_m_K": 120, "plasma_energy_eV": 7.3, "plasma_energy_by_axis_eV": {"a": 7.2, "c": 7.3}, "root_mean_square_fermi_speed_1e6_m_per_s": 1.06, "states_of_both_spins_at_fermi_level_per_eV_per_atom": 0.39, "electron_phonon_coupling_lambda": 0.33, "transport_electron_phonon_coupling": 0.3, "phonon_energy_below_which_half_of_the_transport_coupling_lies_meV": 16, "phonon_energy_below_which_half_of_the_resistivity_at_77K_lies_meV": 10}, "ground_state": {"method": "r²SCAN", "program": "dft", "energy_above_hull_meV_per_atom": 29, "magnetic_order": "none"}, "notes_on_the_results": {"notes": ["In μΩ cm, the resistivity is 1207 times the transport coupling, λ_tr, over the square of the plasma energy in eV, times 0.95 for how fully 300 K excites the phonons, and times 0.98 for the rest: the current favours the states that scatter least, and the bands change within kT of the Fermi level. The rise with temperature and the value at 77 K are by Ziman's formula, which at 77 K lay 10 to 80% above the full Boltzmann equation in our tests.", "The wire is a square one along c, the best of three directions at right angles, whose walls scatter every electron diffusely. Wires in other directions may differ: in our two tests on cubic metals, they gave up to 7% more in NiAl, and about twice as much in ReO₃.", "The mean free path isn't scaled to the converged plasma energy, and its convergence with the mesh for the Fermi surface wasn't checked. With an eighth of the points on the mesh for the Fermi surface, the resistivity comes out within 1%, and the wire's differs by under 1%. The full mesh's density of states is within 3% of the converged one. The phonons' own mesh wasn't refined. At q = (0, 0, 0.5), q = (0.5, 0, 0) and q = (0.5, 0.5, 0.5) in the reciprocal axes of the cell that is given, where a distortion would double the primitive cell, the phonons are merely interpolated, so an instability there could be missed."]}, "run_times": {"this_property": ["r²SCAN single point, 2 runs (16 atoms): 5 s (36 k-points) and 15 s (256 k-points) on 4 vCPUs (AMD EPYC).", "r²SCAN relaxation (16 atoms, 108 k-points, 2 steps): 4 s on 16 vCPUs (AMD EPYC).", "r²SCAN DFPT electron–phonon coupling with its ground state, Boltzmann resistivity and Eliashberg equations (16 atoms, 108 k-points, 4-point q-mesh, 2,048-point fine k- and q-mesh): 62 min on 60 vCPUs (Intel Xeon).", "Together these used 62 vCPU-hours."]}}